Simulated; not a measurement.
{"formula": "C9H14Br5Cu2N", "space_group": "P-1", "property": "effective masses", "method": {"name": "r²SCAN+rVV10 without spin–orbit coupling or phonons, as the bare bands' conductivity masses, averaged over each edge's carriers at 300 K", "program": "The DFT code and BoltzTraP2 26.3.1"}, "notes": ["A carrier's mass is the harmonic mean over directions.", "The distance to the next band is the least at one k-point, among the states within 0.1 eV of the edge.", "The moments are held in their order, which a real crystal may have lost at 300 K. Another order, even of nearly the same energy, can halve or double a heavy mass.", "Values are capped at 50 mₑ. A heavier mass is only rough, and the interpolation's noise can make it far too light.", "Coordinates of k are in the reciprocal axes of the conventional cell.", "The remaining notes are on the crystal's structure and ground state.", "r²SCAN binds monovalent Cu in halides too weakly against divalent Cu and the metal, by 0.3 to 0.5 eV for each Cu atom in our tests against measurement. So it makes the real CuCl, CuBr and CuI unstable, and halides with less Cu too stable.", "Without a U, the gap in r²SCAN+rVV10 of a compound with moments on an open d shell can be several times too narrow.", "r²SCAN+rVV10 can choose the wrong magnetic order, or give one to a crystal that really has none."], "caution": "Some of these results are doubtful; see the notes after them.", "values": {"electron_mass_mₑ": 17, "electron_masses_by_direction_mₑ": {"at 4° from [1−1−1]": 7.0, "at 19° from [101]": 37, "at 14° from [110]": "over 50"}, "electron_density_of_states_mass_mₑ": 8.4, "effective_density_of_conduction_states_at_300_K_per_cm3": 6.2e+20, "conduction_bottom_at": "zone-boundary point k = (0, 0.5, 0)", "distance_to_the_next_conduction_band_of_its_spin_eV": 0.25, "hole_mass_mₑ": 6.7, "hole_masses_by_direction_mₑ": {"at 2° from [1−1−1]": 2.4, "at 21° from the normal to the bc plane": "over 50", "at 11° from [01−1]": "over 50"}, "hole_density_of_states_mass_mₑ": 12, "effective_density_of_valence_states_at_300_K_per_cm3": 1e+21, "valence_top_at": "zone-boundary point k = (0, 0.5, −0.5)", "distance_to_the_next_valence_band_of_its_spin_eV": 0.13}, "structure": {"cell": {"a": 6.332, "b": 11.656, "c": 12.135, "alpha": 108.37, "beta": 100.43, "gamma": 102.5}, "sites": [["N", "2i", 0.0232, 0.3676, 0.2142], ["H", "2i", 0.1005, 0.477, 0.1085], ["H", "2i", 0.1173, 0.4962, 0.8215], ["H", "2i", 0.1179, 0.1961, 0.3052], ["H", "2i", 0.144, 0.3091, 0.0001], ["H", "2i", 0.1413, 0.5425, 0.3612], ["H", "2i", 0.133, 0.7203, 0.6793], ["H", "2i", 0.1735, 0.637, 0.9495], ["H", "2i", 0.2456, 0.4194, 0.3867], ["H", "2i", 0.2371, 0.5986, 0.7063], ["H", "2i", 0.2576, 0.0196, 0.2132], ["H", "2i", 0.2882, 0.1351, 0.912], ["H", "2i", 0.3077, 0.7499, 0.8248], ["H", "2i", 0.3498, 0.4941, 0.2909], ["H", "2i", 0.3367, -0.0162, 0.0149], ["Cu", "2i", 0.1464, 0.8892, 0.4423], ["Cu", "2i", 0.459, 0.2574, 0.6658], ["C", "2i", 0.0467, 0.5678, 0.8692], ["C", "2i", 0.1129, 0.2616, 0.1566], ["C", "2i", 0.1506, 0.1824, 0.218], ["C", "2i", 0.1655, 0.2465, 0.0477], ["C", "2i", 0.1791, 0.6797, 0.746], ["C", "2i", 0.2047, 0.4636, 0.3222], ["C", "2i", 0.2328, 0.083, 0.1666], ["C", "2i", 0.2497, 0.147, 0.9977], ["C", "2i", 0.2798, 0.0643, 0.0559], ["Br", "2i", 0.138, 0.0259, 0.6416], ["Br", "2i", 0.1677, 0.3256, 0.5684], ["Br", "2i", 0.2087, 0.7922, 0.2484], ["Br", "2i", 0.4622, 0.3842, 0.8625], ["Br", "2i", 0.4665, 0.8361, 0.5296]], "relaxed_in": "r²SCAN+rVV10", "starting_structure": "a measured one from the Crystallography Open Database"}, "ground_state": {"method": "r²SCAN+rVV10", "program": "dft", "energy_above_hull_meV_per_atom": 123, "magnetic_order": "antiferromagnetic"}, "notes_on_the_results": {"notes": ["Electrons, whose edge lies at the zone-boundary point k = (0, 0.5, 0): 6.96 mₑ at 4° from [1−1−1], 36.9 at 19° from [101] and 160 at 14° from [110], with a harmonic mean of 16.9. Their density-of-states mass, with all bands and valleys, is 8.45 mₑ. At the edge's own wavevector, the next band of its spin lies 0.39 eV higher. Among the states within 0.1 eV of the edge, that vertical distance falls to about 0.25 eV.", "Holes, whose edge lies at the zone-boundary point k = (0, 0.5, −0.5): 2.35 mₑ at 2° from [1−1−1], 54 at 21° from the normal to the bc plane and 330 at 11° from [01−1], with a harmonic mean of 6.70. Their density-of-states mass, with all bands and valleys, is 11.9 mₑ. At the edge's own wavevector, the next band of its spin lies 0.25 eV lower. Among the states within 0.1 eV of the edge, that vertical distance falls to about 0.13 eV.", "HSE06 puts the valence top at Γ, so the holes' masses may differ from these.", "The gap of these bands, 0.75 eV, is well under HSE06's, 1.97, but HSE06 can overstate the gaps of such compounds, so either may be the nearer.", "The remaining notes are on the crystal's structure and ground state.", "Its volume ends 5% smaller than in the measured structure from which it began. The calculation leaves out thermal and zero-point expansion."], "on_the_method": {"known_error": "We have no test on magnets or on bands as narrow as its electrons' and holes', whose masses depend strongly on the functional, and whose real carriers often hop as small polarons."}}, "run_times": {"this_property": ["r²SCAN+rVV10 single point with band energies, 6 runs (62 atoms, 54 k-points, spin-polarised): from 1.8 min (bands at 1 k-point) to 8.5 min (bands at 320 k-points) on 16 vCPUs (AMD EPYC), summing to 34 min.", "BoltzTraP2, band interpolation and Boltzmann transport (62 atoms, 12 bands, 546 irreducible k-points): 6 s on 4 vCPUs (AMD EPYC).", "Together these used 9.1 vCPU-hours."]}}